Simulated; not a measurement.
{"formula": "Cs(O2)4", "space_group": "C2/m", "property": "band gap", "method": {"name": "HSE06, without phonons or spin–orbit coupling", "program": "dft", "known_error": "We have no test on such magnets, and in our tests on 44 magnetic insulators of 3d metals HSE06 missed the measured gap by 0.7 eV on average."}, "notes": ["Whether the gap is direct is judged in the zone of the magnetic cell, which is twice as large as the crystal's primitive cell and folds its bands.", "The remaining notes are on the crystal's structure and ground state.", "r²SCAN can give a metal moments that are too large, or that the real one lacks, and can choose the wrong order."], "caution": "The crystal's structure or ground state is in some doubt; see the notes after the results.", "values": {"band_gap_eV": 0.08, "gap_type": "indirect", "least_direct_gap_eV": 0.12, "sizes_of_the_largest_moments_within_atomic_spheres_μB": {"O": 0.52}}, "structure": {"cell": {"a": 8.828, "b": 6.912, "c": 5.983, "beta": 124.32}, "sites": [["Cs", "2a", 0, 0, 0], ["O", "8j", 0.046, 0.4112, 0.7703], ["O", "8j", 0.2021, 0.0896, 0.662]], "relaxed_in": "r²SCAN", "starting_structure": "a guess, made by putting other elements into another crystal's structure, and relaxing or resizing it with learned potentials"}, "ground_state": {"method": "r²SCAN", "program": "dft", "energy_above_hull_meV_per_atom": 0, "band_gap_eV": 0.0, "magnetic_order": "antiferromagnetic", "kind_of_order_is_decided_in_this_method": false}, "notes_on_the_results": {"notes": ["The remaining notes are on the crystal's structure and ground state.", "The crystal's relaxation began in space group C2 with 9 atoms in the primitive cell, and ended within 0.03 Å of the higher symmetry of space group C2/m.", "The magnetic order is undecided, since the lowest states are too close to rank with confidence.", "The crystal's O₂ or O₃ groups have unpaired electrons, which r²SCAN spreads into a band. The superoxides of K, Rb and Cs are really insulators (Kováčik et al., 2012, arXiv:1206.1423), and this crystal may well be one too."]}, "run_times": {"this_property": ["HSE06 single point with band energies, 2 runs (18 atoms, 48 k-points, spin-polarised): 85 s (bands at 5 k-points) and 88 s (bands at 7 k-points) on 16 vCPUs (AMD EPYC)."]}}